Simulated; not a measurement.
{"formula": "VCr3Mn4", "space_group": "Pmmm", "property": "electric field gradients and quadrupole couplings", "method": {"name": "r²SCAN", "program": "dft", "known_error": "In our tests on 74 crystals, none a known magnet or with a U, 83 quadrupole couplings lay typically 10% from the measured ones, but small ones can be far off, and in four salts with nearly degenerate d orbitals Fe's Mössbauer splittings were mostly 1.6 to 3 times too large."}, "notes": ["The gradients are for atoms at rest. Vzz is the tensor's principal value of largest size. A coupling is the size of eQVzz/h, for the isotope's tabulated quadrupole moment Q (Stone, IAEA, INDC(NDS)-0833, 2021). A site's number counts its element's sites in the structure's order.", "The gradients are those of the magnetic state, whose order, uneven filling of the orbitals or slight distortion can give a site a gradient or an asymmetry that the structure's symmetry forbids. Where it makes a site's atoms differ, the largest is given. An NQR line leaves out the hyperfine field of that order, which would split it.", "The remaining notes are on the crystal's structure and ground state.", "r²SCAN can give a metal moments that are too large, or that the real one lacks, and can choose the wrong order.", "r²SCAN's large moments on Cr or Mn made several metals' volumes over 5% too large in our tests."], "structure": {"cell": {"a": 3.05, "b": 4.277, "c": 8.555}, "sites": [["V", "1a", 0, 0, 0], ["Cr", "1c", 0, 0, 0.5], ["Cr", "2r", 0, 0.5, 0.2522], ["Mn", "1f", 0.5, 0.5, 0], ["Mn", "1h", 0.5, 0.5, 0.5], ["Mn", "2s", 0.5, 0, 0.2469]], "relaxed_in": "r²SCAN", "starting_structure": "a calculated one from the Alexandria database"}, "values": {"sites": {"V": {"Vzz_1e21_V_per_m2": -1.79, "asymmetry": 0.0, "Vzz_axis": "along a", "isotope": "51V", "quadrupole_coupling_size_MHz": 2.25, "highest_NQR_line_MHz": 0.482}, "Cr1": {"Vzz_1e21_V_per_m2": 0.17, "asymmetry": 0.36, "isotope": "53Cr", "quadrupole_coupling_size_MHz": 0.613, "highest_NQR_line_MHz": 0.313}, "Cr2": {"Vzz_1e21_V_per_m2": 0.55, "asymmetry": 0.03, "isotope": "53Cr", "quadrupole_coupling_size_MHz": 2.0, "highest_NQR_line_MHz": 1.0}, "Mn1": {"Vzz_1e21_V_per_m2": -0.65, "asymmetry": 0.05, "isotope": "55Mn", "quadrupole_coupling_size_MHz": 5.22, "highest_NQR_line_MHz": 1.56}, "Mn2": {"Vzz_1e21_V_per_m2": -0.35, "asymmetry": 0.26, "isotope": "55Mn", "quadrupole_coupling_size_MHz": 2.78, "highest_NQR_line_MHz": 0.822}, "Mn3": {"Vzz_1e21_V_per_m2": -0.27, "asymmetry": 0.54, "isotope": "55Mn", "quadrupole_coupling_size_MHz": 2.12, "highest_NQR_line_MHz": 0.606}}}, "ground_state": {"method": "r²SCAN", "program": "dft", "energy_above_hull_meV_per_atom": 0, "magnetic_order": "ferrimagnetic"}, "notes_on_the_results": {"notes": ["By Löwdin's projections, V's d orbitals hold 4.00 electrons, and dxy + dx²−y² − (dxz + dyz)/2 − dz² is −0.01, with z along the axis of Vzz. These counts move charge from anions to cations, so they compare only between sites with like neighbours, and to about 0.03 electron. A positive imbalance makes Vzz more positive, but uneven p orbitals, which aren't counted, often outweigh it.", "At Cr1, Cr2, Mn1, Mn2 and Mn3, a coarser mesh of k-points may change the gradient by up to a quarter, or by 0.04 × 10²¹ V/m² where it is small."]}, "run_times": {"this_property": ["r²SCAN single point with electric field gradients, 2 runs (8 atoms, spin-polarised): 69 s (3,458 k-points) and 79 s (1,650 k-points) on 16 vCPUs.", "r²SCAN single point (8 atoms, 800 k-points, spin-polarised): 35 s on 16 vCPUs (Intel Xeon).", "Together these used 49 vCPU-minutes."]}}